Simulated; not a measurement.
{"formula": "LaMg2TaN4", "space_group": "Pmn2_1", "property": "Seebeck coefficient against doping and temperature", "of": {"carriers": "holes"}, "method": {"name": "Boltzmann equation at a constant relaxation time, on r²SCAN's bands with spin–orbit coupling", "program": "The DFT code and BoltzTraP2 26.3.1", "known_error": "In our only tests with gaps over 1 eV in r²SCAN, on three oxides and TiCoSb, whose gaps reach 2.2 eV, it fell short of all 14 measured coefficients, typically by a third."}, "notes": ["BoltzTraP2 interpolated the bands from 203 k-points that symmetry leaves distinct, and misses further points near the edges by about 1 meV.", "Each mass is that of one parabolic band with as many holes and the same conductivity or Seebeck coefficient.", "The values without an axis are for grains of all orientations side by side.", "While one sign of carrier conducts, the coefficient depends on how the relaxation time changes with energy, and not on its length. The second set of values has scattering in proportion to the density of states, which in doped crystals missed measurements by more, nearly always falling short, and sometimes had the wrong sign.", "Doping only moves the Fermi level in the static crystal's bands, which is crude at 10²¹ per cm³. Phonon drag and polarons are left out, and whether the crystal can be so doped or so heated isn't calculated.", "The remaining notes are on the crystal's structure and ground state.", "The gap in r²SCAN is typically 20 to 30% too narrow, by our tests."], "caution": "Some of these results are doubtful; see the notes after them.", "values": {"net_doping_per_cm3": [1e+18, 1e+19, 1e+20, 1e+21], "seebeck_coefficient_microvolt_per_K": {"300 K": [638, 440, 247, 88], "600 K": [731, 532, 336, 154], "900 K": [783, 585, 388, 197]}, "seebeck_coefficient_with_scattering_by_density_of_states_microvolt_per_K": {"300 K": [578, 381, 193, 46], "600 K": [668, 470, 273, 91], "900 K": [719, 521, 324, 133]}, "seebeck_coefficient_by_axis_microvolt_per_K": {"a": {"300 K": [635, 437, 244, 84], "600 K": [722, 524, 328, 144], "900 K": [771, 572, 375, 183]}, "b": {"300 K": [651, 453, 260, 98], "600 K": [743, 545, 348, 163], "900 K": [792, 594, 396, 204]}, "c": {"300 K": [635, 438, 248, 116], "600 K": [793, 595, 401, 236], "900 K": [866, 668, 470, 280]}}, "conductivity_over_relaxation_time_1e18_per_ohm_m_s": {"300 K": [0.016, 0.16, 1.5, 14], "600 K": [0.013, 0.13, 1.3, 11], "900 K": [0.01, 0.1, 1.0, 9.2]}, "conductivity_over_relaxation_time_by_axis_1e18_per_ohm_m_s": {"a": {"300 K": [0.036, 0.36, 3.6, 31], "600 K": [0.029, 0.29, 2.9, 25], "900 K": [0.022, 0.22, 2.2, 19]}, "b": {"300 K": [0.0078, 0.079, 0.79, 7.9], "600 K": [0.0073, 0.073, 0.73, 6.9], "900 K": [0.0061, 0.061, 0.61, 5.6]}, "c": {"300 K": [0.0023, 0.023, 0.22, 2.0], "600 K": [0.0024, 0.024, 0.24, 2.5], "900 K": [0.0027, 0.027, 0.27, 2.8]}}, "fermi_level_below_the_valence_band_top_eV": {"300 K": [-0.13, -0.07, 0.0, 0.1], "600 K": [-0.31, -0.2, -0.07, 0.07], "900 K": [-0.53, -0.35, -0.17, 0.02]}, "conductivity_mass_in_electron_masses": {"300 K": [1.8, 1.8, 1.8, 2.1], "600 K": [2.2, 2.2, 2.2, 2.5], "900 K": [2.7, 2.7, 2.8, 3.1]}, "seebeck_mass_in_electron_masses": {"300 K": [3.1, 3.1, 3.1, 3.1], "600 K": [3.1, 3.1, 3.1, 3.2], "900 K": [3.1, 3.1, 3.1, 3.1]}, "highest_power_factor_over_relaxation_time_1e10_W_per_m_K2_s": {"300 K": 12, "600 K": 27, "900 K": 36}, "doping_at_that_power_factor_per_cm3": {"300 K": 4e+20, "600 K": 9e+20, "900 K": 1e+21}, "seebeck_coefficient_at_that_power_factor_microvolt_per_K": {"300 K": 141, "600 K": 160, "900 K": 197}, "gap_of_these_bands_eV": 2.76}, "structure": {"cell": {"a": 7.399, "b": 5.925, "c": 5.478}, "sites": [["La", "2a", 0, 0.1785, 0], ["Mg", "4b", 0.2493, 0.3316, 0.4849], ["Ta", "2a", 0, 0.8061, 0.4801], ["N", "2a", 0, 0.1348, 0.5342], ["N", "2a", 0, 0.7853, 0.1264], ["N", "4b", 0.2159, 0.6612, 0.6066]], "relaxed_in": "r²SCAN", "starting_structure": "a calculated one from the Alexandria database"}, "ground_state": {"method": "r²SCAN", "program": "dft", "energy_above_hull_meV_per_atom": 15, "magnetic_order": "none"}, "notes_on_the_results": {"notes": ["The bands have a gap of 2.76 eV, against a gap of 2.77 eV without spin–orbit coupling. r²SCAN puts empty f bands too low and filled ones too high, so these results would be unreliable if the narrow f bands of La lay near a band edge, which this calculation doesn't tell.", "Within 0.3 eV of their top, the valence bands have maxima at the zone-boundary point k = (0, 0.5, 0) (one valley), at the zone-boundary point k = (0, 0.5, 0.5) (one valley, 0.11 eV lower), at the zone-boundary point k = (0, 0.5, 0) (one valley, 0.19 eV lower) and at the zone-boundary point k = (0, 0.5, 0) (one valley, 0.26 eV lower). Here k is in the reciprocal axes of the conventional cell. Valleys with a barrier of under 15 meV between them count as one.", "The highest power factor is sought among the dopings of 10¹⁷ to 10²¹ per cm³ that give the coefficient the carriers' own sign, and leave the Fermi level within 0.5 eV of the gap. At 900 K it is still rising at one of those limits."]}, "run_times": {"this_property": ["r²SCAN+SOC single point with band energies, 3 runs (16 atoms, 36 k-points): from 43 s (bands at 39 k-points) to 70 s (bands at 92 k-points) on 16 vCPUs, summing to 2.6 min.", "BoltzTraP2, band interpolation and Boltzmann transport (16 atoms, 26 bands, 203 irreducible k-points): 9 s on 4 vCPUs (AMD EPYC).", "BoltzTraP2, band interpolation and search for valleys (16 atoms, 26 bands, 203 irreducible k-points): 4 s on 4 vCPUs (AMD EPYC).", "Together these used 43 vCPU-minutes."]}}